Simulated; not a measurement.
{"formula": "Y2Pd5Ag", "space_group": "I4/mmm", "property": "optical response and colour of a metal", "method": {"name": "r²SCAN", "program": "dft", "known_error": "In our tests on 21 metals, its reflectance near 633 nm missed the measured one by 4 percentage points in the median, but by 19 to 28 in copper, TiN and AuAl₂, and in an earlier test by 38 in VN."}, "notes": ["The spectrum is that of independent particles, without local fields or spin–orbit coupling. The free electrons' damping isn't calculated, but taken as 0.1 eV. The transitions between bands are smeared by 0.1 eV, and their lifetimes, which would smooth peaks and dips, are left out.", "A reflectance is a flat surface's at normal incidence, and the colour is that of its mirror reflection in daylight. They and ε are means over polarisations. The film is free-standing and has that mean ε, and the sunlight is AM1.5G. The sphere is far smaller than the wavelength, and a value for a range is a mean over photon energy.", "The lowest plasmon is taken as the first energy at which ε₁ rises through zero with an ε₂ under 2, or under 5 if that zero is sharp. The strongest peak of energy loss can lie far higher."], "values": {"unscreened_plasma_energy_of_free_electrons_eV": 4.22, "least_unscreened_plasma_energy_over_polarisations_eV": 4.14, "polarisation_of_plasmon_and_onset": "none, as they are those of the mean ε", "lowest_plasmon_eV": 0.85, "interband_onset_eV": null, "width_of_clear_window_above_plasmon_eV": 0.0, "reflectance_percent": {"450 nm": 57, "550 nm": 56, "633 nm": 53, "650 nm": 53}, "permittivity_at_633_nm": {"ε1": 13, "ε2": 25}, "interband_ε2": {"0.5 eV": 3.8, "0.75 eV": 1.5, "1 eV": 3.7, "1.25 eV": 5.7, "1.5 eV": 19, "2 eV": 25, "3 eV": 17, "5 eV": 8.9}, "colour_CIELAB": {"L*": 79, "a*": -2, "b*": -2, "C*": 3}, "sunlight_absorbed_by_an_opaque_piece_percent": 48, "daylight_through_a_10_nm_film_percent": 15, "width_of_hyperbolic_range_eV": 0.0, "absorption_of_a_small_sphere_in_water_um2_per_um3": {"400 to 700 nm": 11, "700 to 1350 nm": 2.7}, "mean_interband_ε2_from_800_to_2500_nm": 5.9}, "structure": {"cell": {"a": 5.912, "c": 7.987}, "sites": [["Y", "4c", 0, 0.5, 0], ["Pd", "2a", 0, 0, 0], ["Pd", "8f", 0.25, 0.25, 0.25], ["Ag", "2b", 0, 0, 0.5]], "relaxed_in": "r²SCAN", "starting_structure": "a calculated one from the Alexandria database"}, "ground_state": {"method": "r²SCAN", "program": "dft", "energy_above_hull_meV_per_atom": 11, "magnetic_order": "none"}, "notes_on_the_results": {"notes": ["The free electrons' plasma energy is 4.22 eV (4.3 across c and 4.1 along c). With the transitions between bands, the lowest plasmon lies at 0.85 eV, where the mean ε₁ rises through zero and ε₂, with the free electrons' part, is 4.7. With such a loss a zero counts only if its width is under a fifth of its energy, and this one's width is 0.12 eV, which depends on the assumed damping. By axis, the lowest plasmons are: 0.86 eV across c and 0.83 eV along c.", "Up to 8 eV, the mean ε₂ of the transitions between bands has a local peak of 28 at 2.3 eV. It is already over 1 at 0.3 eV, the lowest energy that is looked at, so no onset is given. It is over 1 at the plasmon, so no clear window, in which it would stay under 1, opens there.", "Between 0.5 and 5 eV, a small sphere of it in water absorbs with its most prominent peak at 0.81 eV, where its cross-section for each volume is 17 μm² per μm³ and ε is −3.8 + 5.0i for the polarisation that absorbs most. By 5 eV that cross-section has risen further, to 60. The sphere's plasmon needs ε₁ near −3.5 and a small ε₂.", "From 2.52 eV to 3.04 eV, ε₁ is negative for one polarisation and positive for another, and that is the widest of several such stretches. But to count as hyperbolic it has to be larger in size than ε₂ in both, and no such range is 0.05 eV wide. Within that stretch it comes nearest at 2.84 eV, where ε is −5.5 + 18i across c and 2.6 + 19i along c.", "The remaining notes are on the crystal's structure and ground state.", "The crystal lies 11 meV per atom above another structure of this formula, one built by analogy with a form of Y₂Pd₅Au, in space group Pbam."]}, "run_times": {"this_property": ["r²SCAN single point with independent-particle optics (8 atoms, 432 k-points, 143 bands, k·p interpolation between the k-points): 2.2 min on 4 vCPUs (AMD EPYC)."]}}